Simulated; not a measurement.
{"formula": "Sc2In3", "space_group": "P4/m", "property": "a calculation that gave no result", "of": {"calculation": "magnetocrystalline anisotropy", "settings": {"functional": "r2SCAN", "self-consistent": false}}, "method": {"name": "magnetocrystalline anisotropy, for the crystal as relaxed in r²SCAN", "program": "dft"}, "caution": "The crystal's structure or ground state is in some doubt; see the notes after the results.", "structure": {"cell": {"a": 7.149, "c": 4.421}, "sites": [["Sc", "4j", 0.1967, 0.3762, 0], ["In", "1a", 0, 0, 0], ["In", "1d", 0.5, 0.5, 0.5], ["In", "4k", 0.104, 0.6841, 0.5]], "relaxed_in": "r²SCAN", "starting_structure": "a calculated one, made by putting other elements into a structure from the Materials Project or the Crystallography Open Database and relaxing it with the learned potential PET-OMat"}, "ground_state": {"method": "r²SCAN", "program": "dft", "energy_above_hull_meV_per_atom": 19, "magnetic_order": "ferromagnetic", "kind_of_order_is_decided_in_this_method": false}, "notes_on_the_results": {"notes": ["The anisotropy is not settled, since the spins' response to spin–orbit coupling could not be solved.", "The remaining notes are on the crystal's structure and ground state.", "The magnetic order is undecided, since the lowest states are too close to rank with confidence. DFT often gives a metal weak moments that the real one lacks, so this one's may not be real."]}, "run_times": {"this_calculation": ["r²SCAN single point with force-theorem magnetic anisotropy, stopped by an error (10 atoms, 216 k-points, spin-polarised): 41 s on 16 vCPUs (AMD EPYC)."]}}